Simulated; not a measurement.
{"formula": "FeRuPtAl", "space_group": "F-43m", "property": "Mössbauer parameters", "of": {"nucleus": "99Ru"}, "method": {"name": "r²SCAN", "program": "dft", "known_error": "In our tests its isomer shifts missed 11 measured ones by 0.06 mm/s on average, of a range of 1.9."}, "notes": ["The parameters are for atoms at rest. Velocities are for the γ ray of 89.4 keV.", "The hyperfine field rests on the calculated magnetic order, leaves out its orbital and dipolar parts, which can be as large, and isn't given as a value. In our tests on two oxides, with parallel spins, it was 0.9 and 2.9 times the measured one.", "The isomer shift is against Ru metal, from the density at the nucleus by a straight line that is fitted to the measured shifts of 11 sites. Four of those are complex ions, which we calculated in salts of our own choice.", "The values leave out spin–orbit coupling.", "The remaining notes are on the crystal's structure and ground state.", "r²SCAN puts the magnetic metals Cr, Fe and Co too low in energy beside many of their compounds, so one that has been made can seem unstable, most of all where that element is among its competing phases.", "The magnetic orders were compared without spin–orbit coupling, which is strong on Ru, and can change which is lowest.", "r²SCAN can give a metal moments that are too large, or that the real one lacks, and can choose the wrong order."], "values": {"sites": {"Ru": {"isomer_shift_mm_per_s": -0.46, "quadrupole_coupling_mm_per_s": 0, "contact_hyperfine_field_T": null}}}, "structure": {"cell": {"a": 6.025}, "sites": [["Fe", "4a", 0, 0, 0], ["Ru", "4c", 0.25, 0.25, 0.25], ["Pt", "4d", 0.75, 0.75, 0.75], ["Al", "4b", 0.5, 0.5, 0.5]], "relaxed_in": "r²SCAN", "starting_structure": "a calculated one from the Alexandria database"}, "ground_state": {"method": "r²SCAN", "program": "dft", "energy_above_hull_meV_per_atom": 6, "magnetic_order": "ferromagnetic"}, "notes_on_the_results": {"notes": ["At Ru the calculation gives a contact hyperfine field of −47.3 T, counted as positive along the crystal's net spin moment.", "By Löwdin's projections, Ru's d orbitals hold 7.62 electrons. These counts move charge from anions to cations, so they compare only between sites with like neighbours, and to about 0.03 electron."]}, "run_times": {"this_property": ["r²SCAN single point with electric field gradients (4 atoms, 26×26×26 k-mesh, spin-polarised): 40 s on 16 vCPUs (AMD EPYC).", "r²SCAN single point with electric field gradients (4 atoms, 19×19×19 k-mesh, spin-polarised): 56 s on 4 vCPUs (AMD EPYC).", "r²SCAN single point (4 atoms, 16×16×16 k-mesh, spin-polarised): 41 s on 4 vCPUs (AMD EPYC).", "Together these used 17 vCPU-minutes."]}}